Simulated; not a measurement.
{"formula": "Th4Si3S", "space_group": "I4/mmm", "property": "orbital make-up of the electronic states", "method": {"name": "r²SCAN, with Löwdin's projections of the states", "program": "our DFT code", "known_error": "In our tests on 61 crystals, our DFT code and VASP agreed within 0.05 eV on a centre and 1 point on a share nine times in ten, but another choice of orbitals often changes a share by 10 to 60% of itself, and typically moves a centre by 0.1 eV, or by 0.3 for an early metal's d and 0.7 for a metal's p."}, "notes": ["Our DFT code projects the states on free atoms' orbitals, made orthogonal by Löwdin's method, and our own script averages over energy, so counts and shares are approximate.", "A shell's centre is the mean energy of the middle 80% of its filled states, over all its element's atoms, and its marks are the means around their 10% and 90% points. Its count includes its share of the bonds, so a formally empty shell has one too.", "Energies are from the Fermi level, and states are counted down to −12 eV, or −17 for Th 6d, Si 3p and S 3p. A shell may have gaps between its marks, so its centre is a mean and needn't be a level. Weight in a distant band can pull a mark far out, and the centre too.", "Densities of states are of both spins, and are converged to about 5%, except beside narrow peaks and in dips. Those at the Fermi level are averaged over about 0.1 eV, so beside a steep edge they take in its tail.", "The rest of the states lies in shells that aren't named, such as most elements' outer s, or in no orbital, as between the atoms. Most metals' empty p shells aren't projected on, so their neighbours' counts and shares take in part of that weight.", "The d shell of Th is wide enough to take in part of the neighbours' states, so its weight in the filled states and at the Fermi level can be too high.", "The f shell of Th is empty in the free atom, so its count is mixed in from other states, and its weight in the filled states and at the Fermi level depends much on the projection.", "These states are calculated without spin–orbit coupling, which would split Th 5f and Th 6d."], "values": {"filled_shells": {"Th 6d": {"electrons_per_atom": 2.7, "centre_eV": -2.58, "lower_mark_eV": -6.9, "upper_mark_eV": -0.8}, "Th 5f": {"electrons_per_atom": 0.4, "centre_eV": -1.59, "lower_mark_eV": -5.1, "upper_mark_eV": -0.2}, "Si 3p": {"electrons_per_atom": 2.9, "centre_eV": -1.87, "lower_mark_eV": -3.1, "upper_mark_eV": -0.9}, "S 3p": {"electrons_per_atom": 4.5, "centre_eV": -4.8, "lower_mark_eV": -5.5, "upper_mark_eV": -3.8}}, "states_at_the_fermi_level_per_eV_per_atom": 0.41, "mean_states_per_eV_per_atom_in_ranges_from_the_fermi_level": {"−1.5 to 0 eV": 0.6, "−0.3 to 0 eV": 0.45, "0 to 0.3 eV": 0.53, "0 to 1.5 eV": 0.82}, "shares_at_the_fermi_level_percent": {"Th 6d": 46, "Th 5f": 29, "Si 3p": 19, "S 3p": 1, "the rest": 5}, "states_at_the_fermi_level_per_eV_per_atom_of_its_element": {"Th 6d": 0.37, "Th 5f": 0.24, "Si 3p": 0.21, "S 3p": 0.031}}, "structure": {"cell": {"a": 5.976, "c": 11.985}, "sites": [["Th", "4c", 0, 0.5, 0], ["Th", "4e", 0, 0, 0.2484], ["Si", "2a", 0, 0, 0], ["Si", "4d", 0, 0.5, 0.25], ["S", "2b", 0, 0, 0.5]], "relaxed_in": "r²SCAN", "starting_structure": "a calculated one from the Alexandria database"}, "ground_state": {"method": "r²SCAN", "program": "our DFT code", "energy_above_hull_meV_per_atom": 0, "magnetic_order": "none"}, "notes_on_the_results": {"notes": ["Within 1.5 eV of the Fermi level the density of states, per eV and atom and averaged over about 0.1 eV, is highest (2.09) at the lower end of that range. Within 1.5 eV of the Fermi level it is lowest (0.24) at −0.75 eV."]}, "run_times": {"this_property": ["Our DFT code, r²SCAN single point with density of states (8 atoms, 7×7×7 k-mesh, 12×12×12 k-mesh for the density of states): 7 s on 16 vCPUs (AMD EPYC)."]}}